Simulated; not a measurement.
{"film": "organosilicate glass (SiCOH) with two methyl groups to three Si", "guest": "Be", "method": "Plane-wave PAW DFT in our DFT code, at Γ, in fixed periodic cells with one added atom of the guest. Many starts were proposed by a learned potential, and r²SCAN found every structure here, with a cutoff of 330 eV, coarse grids and a held total spin. Energies are single points at those structures, with a free spin and the program's search for lower electronic states, in r²SCAN, r²SCAN+rVV10 and PBEsol at 570 eV, and in HSE06 and DD-PBE0 at 510 eV. (The cutoffs are smooth, and the program's warnings quote their upper ends, 10% higher.) Another method may prefer another site, spin or path than r²SCAN's. DD-PBE0 is PBE0 with 1/ε∞ of exact exchange, here 0.48. A full shell with a wide gap was tested for a magnetic state only in r²SCAN. There is no spin–orbit coupling, and no thermal or zero-point term. A cell's highest filled and lowest empty Kohn–Sham levels are given where they lie at the guest, shifted for its images, which can put them outside the gap.", "cells": "The film is modelled by 5 periodic cells, with no surface, which were chosen from 12 for a low energy and a wide gap. Each was built from chosen groups, with no dangling bond, by Wooten, Winer and Weaire's bond switching on our own rough springs, at a chosen 1.45 g/cm³, so its chemistry is assumed, and a deposited film has more defects. The learned potential PET-MAD-S 1.6 then relaxed each, with or without a brief anneal, and kept whichever of 50 or more local disturbances lowered it, and r²SCAN+rVV10 relaxed it to zero stress. This record uses 4 of them.", "check_against_measurements": "We found no measured energy of solution or charge level to check these against. Ten ions' bonds in silica, two silicate glasses and As₂Se₃ were a mean of 3.7% from those in X-ray absorption, and mostly too long, which missed our mark of 3%. The measured ions have compensating charges nearby, which these lack, and six are in a glass of another composition.", "known_errors": "Cells scatter by a median 0.14 eV, and in 10 trials another seed's first search moved the stablest energy by a mean of 0.15 eV (each about 6% of a typical one), and at worst by 0.65 eV. In cells four times as large, 9 energies at charge +1 moved by a mean of 0.02 eV (about 1%), 16 at +2 by 0.10 eV (2%), and 10 at higher charges by 0.25 eV (5%), and at worst by 0.53 eV. About a tenth of charged sites have a potential that is centred away from the guest, and can be further off. VASP's r²SCAN, at the same structures, differed from 21 energies of solution by a mean of 0.04 eV (1.5%). A search twice as hard found a site over 0.1 eV lower for 16 of 81 charges, and ended that much higher for 3. Real films have rarer and deeper sites, and other defects, than a few small cells do, and their density may differ.", "film_alone": {"atoms_in_a_cell": {"Si": 27, "C": 18, "O": 45, "H": 54}, "density_g_per_cm3": 1.6, "r²SCAN_permittivity_at_Γ_as_a_median_of_three_cells": {"static": 3.08, "optical": 2.09}, "gap_at_Γ_eV": {"r²SCAN": 6.3, "r²SCAN+rVV10": 6.16, "PBEsol": 5.66, "HSE06": 7.13, "DD-PBE0": 9.95}}, "definitions": "An energy of solution is that of moving one atom from its own crystal (hcp Be, relaxed in each semilocal method on a dense mesh), or from the vacuum, to the lowest site found in a cell. Any electrons go to or from the middle of that method's gap. A real contact sets another Fermi level, and each eV higher adds the charge × 1 eV, so a negative energy needn't mean that the metal dissolves. A charge is the whole cell's, and needn't be the guest's oxidation state. Its images are corrected by Kumagai and Oba's scheme. Charges from 0 to +2 were tried. A learned potential relaxed over 100 starts in a cell, in its voids and its bonds, and at each charge r²SCAN relaxed the lowest few and some others. The guest replaces no atom, so a slow reaction with the film could end lower. A charge has values only if r²SCAN leaves no loose electron, hole or spin in the film in at least half of the cells, though the film's own bonds may take up or give a pair of electrons. A level under 0 or over the gap lies in a band. Two of the film's atoms count as bonded up to 0.33 Å over their covalent radii's sum, unless both are Si, Ge, B or P and they share two or more N, O or C neighbours. A bond is listed as broken or made only if their distance also changes by over 0.5 Å, and a metal's contacts with metals, Si or Ge aren't listed.", "stablest_charge_at_mid-gap": {"r²SCAN": "0", "r²SCAN+rVV10": "0", "PBEsol": "0", "HSE06": "0", "DD-PBE0": "+2"}, "its_mean_energy_of_solution_eV": {"from_its_crystal": {"r²SCAN": 0.87, "r²SCAN+rVV10": 0.83, "PBEsol": 0.99}, "from_the_free_atom": {"r²SCAN": -2.92, "r²SCAN+rVV10": -3.06, "PBEsol": -2.99, "HSE06": -2.68, "DD-PBE0": -3.06}}, "mean_charge_levels_over_the_valence_edge_eV": {"r²SCAN": {"+2/0": 2.73}, "r²SCAN+rVV10": {"+2/0": 2.74}, "PBEsol": {"+2/0": 2.53}, "HSE06": {"+2/0": 3.44}, "DD-PBE0": {"+2/0": 5.18}}, "methods_agree_on": {"the_stablest_charge": false, "the_sign_from_its_crystal": true, "the_sign_from_the_free_atom": true}, "by_charge": {"0": {"mean_from_its_crystal_eV": {"r²SCAN": 0.87, "r²SCAN+rVV10": 0.83, "PBEsol": 0.99}, "mean_from_the_free_atom_eV": {"r²SCAN": -2.92, "r²SCAN+rVV10": -3.06, "PBEsol": -2.99, "HSE06": -2.68, "DD-PBE0": -2.65}, "r²SCAN_lowest_sites": {"cell 1": {"from_its_crystal_eV": 0.47, "the_same_in_VASP_6.6.1_eV": 0.42, "film's_bonds_changed": {"broken": {"Si–O": 2, "C–H": 1}, "made": {"Si–C": 1, "Si–H": 1}}, "neighbours_Å": "O 1.46, O 1.47, O 1.70", "guest's_Bader_charge_e": 1.76, "cell's_moment_μB": 0, "highest_filled_level": {"over_the_film's_valence_edge_eV": 0.44, "share_on_the_guest": 0.02}, "atoms_within_3.6_Å_of_the_guest_xyz": "O -0.68 -1.05 -0.75; O -0.34 0.72 1.24; O 1.52 0.55 -0.53; Si 2.76 0.29 0.58; Si 1.53 1.92 -1.51; Si -0.76 -1.70 -2.21; O 0.08 2.61 -1.23; O 2.37 -1.09 1.32; Si -1.07 1.86 2.03; H -1.13 -1.40 2.57; O 0.74 -1.76 -2.87; H 2.05 1.65 2.45"}, "cell 2": {"from_its_crystal_eV": 0.92, "film's_bonds_changed": {"broken": {"Si–O": 2, "C–H": 1}, "made": {"Si–C": 1, "Si–H": 1}}, "neighbours_Å": "O 1.49, O 1.49, O 1.72", "guest's_Bader_charge_e": 1.76, "cell's_moment_μB": 0, "highest_filled_level": {"over_the_film's_valence_edge_eV": 0.41, "share_on_the_guest": 0.02}, "atoms_within_3.6_Å_of_the_guest_xyz": "O -0.94 1.00 0.58; O -0.32 -1.16 -0.89; O 1.57 -0.11 0.68; Si -0.65 -2.58 -0.25; H 0.10 -0.40 2.70; Si 1.46 0.06 2.39; Si -2.47 1.13 1.04; Si 3.01 -0.23 -0.21; O 0.64 -3.08 0.58; O 2.75 0.56 -1.60; O -1.89 -2.52 0.80; H 0.33 0.35 -3.30; H 0.92 2.43 2.22; O -3.21 -0.32 1.30"}, "cell 3": {"from_its_crystal_eV": 1.06, "film's_bonds_changed": {"broken": {"C–H": 1}}, "neighbours_Å": "H 1.36, O 1.68, C 1.73", "guest's_Bader_charge_e": 1.7, "cell's_moment_μB": 0, "highest_filled_level": {"over_the_film's_valence_edge_eV": 1.21, "share_on_the_guest": 0.14}, "atoms_within_3.6_Å_of_the_guest_xyz": "H -0.82 -0.40 1.01; O 0.65 1.50 0.37; C 0.49 -0.79 -1.46; H -0.35 -0.70 -2.17; H 0.62 -1.86 -1.29; Si 0.60 1.78 2.06; H 0.76 -2.37 1.48; Si 1.97 -0.03 -2.16; Si 1.26 2.54 -0.83; H -2.97 -0.02 0.40; H -1.91 -2.34 -0.65; O 1.23 0.52 2.83; O 1.82 1.61 -2.00; H -1.79 1.38 2.33; O 3.11 -0.35 1.26; Si 2.24 -0.75 2.58; H -1.63 1.98 -2.44; C -1.10 2.17 2.60; C 1.30 -2.31 2.43"}, "cell 4": {"from_its_crystal_eV": 1.05, "film's_bonds_changed": {"broken": {"C–H": 1}}, "neighbours_Å": "H 1.37, O 1.69, C 1.73", "guest's_Bader_charge_e": 1.7, "cell's_moment_μB": 0, "highest_filled_level": {"over_the_film's_valence_edge_eV": 1.03, "share_on_the_guest": 0.16}, "atoms_within_3.6_Å_of_the_guest_xyz": "H 0.05 -0.45 -1.30; O -1.57 0.57 0.25; C 1.22 -0.12 1.21; H 1.55 -1.16 1.06; H 0.89 -0.05 2.25; Si -2.68 -0.08 -0.90; Si -1.81 1.99 1.17; Si 2.74 0.89 1.02; H -1.74 -2.16 -1.75; O -0.93 3.14 0.46; H 2.00 -0.83 -2.54; O 3.05 1.26 -0.53; C -2.54 -1.88 -1.08; H -0.15 -3.34 0.22; H -2.40 -2.39 -0.13; O -2.47 0.71 -2.29; H 0.41 0.70 -3.40; H -0.21 1.81 3.00"}}}, "+1": {"mean_from_its_crystal_eV": {"r²SCAN": 2.02, "r²SCAN+rVV10": 1.91, "PBEsol": 2.04}, "mean_from_the_free_atom_eV": {"r²SCAN": -1.78, "r²SCAN+rVV10": -1.97, "PBEsol": -1.94, "HSE06": -1.85, "DD-PBE0": -2.07}, "r²SCAN_lowest_sites": {"cell 1": {"from_its_crystal_eV": 2.12, "the_same_in_VASP_6.6.1_eV": 2.12, "charge_correction_in_that_eV": 0.5, "film's_bonds_changed": {"broken": {"Si–O": 1}}, "neighbours_Å": "O 1.48, O 1.74, O 1.78, O 1.79", "guest's_Bader_charge_e": 1.77, "cell's_moment_μB": 1.0, "guest's_Hirshfeld_moment_μB": 0.01, "highest_filled_level": {"over_the_film's_valence_edge_eV": 1.34, "share_on_the_guest": 0.0}, "lowest_empty_level": {"over_the_film's_valence_edge_eV": 3.9, "share_on_the_guest": 0.0}, "atoms_within_3.6_Å_of_the_guest_xyz": "O -0.65 -0.22 1.31; O 0.14 -1.55 -0.76; O 1.70 0.50 -0.20; O -0.32 1.57 -0.80; Si 1.31 1.87 -1.06; Si 0.88 -2.54 0.50; Si -1.77 -0.99 2.18; O 2.39 -1.87 0.57; Si 3.04 -0.53 -0.07; Si 0.19 -2.02 -2.36; Si -1.57 2.67 -0.41; H -3.18 0.99 0.30; O -0.49 -0.84 -3.21; O -2.73 -1.89 1.19; C -3.12 1.69 -0.53"}, "cell 2": {"from_its_crystal_eV": 2.12, "charge_correction_in_that_eV": 0.53, "film's_bonds_changed": {"broken": {"Si–O": 1}}, "neighbours_Å": "O 1.43, O 1.65, O 1.67", "guest's_Bader_charge_e": 1.77, "cell's_moment_μB": 1.0, "highest_filled_level": {"over_the_film's_valence_edge_eV": 0.66, "share_on_the_guest": 0.0}, "lowest_empty_level": {"over_the_film's_valence_edge_eV": 3.26, "share_on_the_guest": 0.01}, "atoms_within_3.6_Å_of_the_guest_xyz": "O 0.23 -0.94 -1.05; O 1.13 0.38 1.14; O -1.44 0.74 0.37; O -0.78 -0.95 2.15; Si -2.10 -0.08 1.71; Si 0.67 -0.32 2.65; Si 2.26 1.61 0.85; Si -1.87 2.27 -0.29; O 2.33 1.66 -0.74; Si 0.19 -2.12 -2.15; O -0.49 3.11 -0.10; O -2.18 1.97 -1.84"}, "cell 3": {"from_its_crystal_eV": 1.89, "charge_correction_in_that_eV": 0.53, "film's_bonds_changed": {"broken": {"Si–O": 1}}, "neighbours_Å": "O 1.44, O 1.62, O 1.64", "guest's_Bader_charge_e": 1.76, "cell's_moment_μB": 1.0, "guest's_Hirshfeld_moment_μB": 0.01, "highest_filled_level": {"over_the_film's_valence_edge_eV": 0.55, "share_on_the_guest": 0.01}, "lowest_empty_level": {"over_the_film's_valence_edge_eV": 3.18, "share_on_the_guest": 0.01}, "atoms_within_3.6_Å_of_the_guest_xyz": "O -1.37 0.47 0.01; O 1.17 0.61 0.94; O 0.53 -1.12 -1.07; O 1.55 1.15 -1.50; Si 2.06 1.70 -0.04; Si 1.39 -0.26 -2.29; Si -2.53 0.86 -1.04; Si 1.30 0.26 2.61; Si 0.15 -2.80 -0.98; H -1.20 -2.54 1.03; H -0.95 -0.75 2.75; C -0.30 -3.11 0.79; H 0.50 -2.86 1.48; C -0.41 0.05 3.25; O -1.98 0.56 -2.56; H -0.99 0.96 3.15; H 0.42 3.48 0.24; O 0.40 -0.05 -3.54; O 2.14 -1.10 2.66"}, "cell 4": {"from_its_crystal_eV": 1.95, "charge_correction_in_that_eV": 0.52, "film's_bonds_changed": {"broken": {"Si–O": 1}}, "neighbours_Å": "O 1.48, O 1.71, O 1.74, O 1.74", "guest's_Bader_charge_e": 1.77, "cell's_moment_μB": 1.0, "guest's_Hirshfeld_moment_μB": 0.01, "highest_filled_level": {"over_the_film's_valence_edge_eV": 0.12, "share_on_the_guest": 0.0}, "lowest_empty_level": {"over_the_film's_valence_edge_eV": 2.71, "share_on_the_guest": 0.0}, "atoms_within_3.6_Å_of_the_guest_xyz": "O -0.79 -0.99 0.77; O 0.36 -0.47 -1.60; O 1.31 0.69 0.90; O -0.88 1.32 -0.71; Si -0.60 0.75 -2.28; Si -0.54 -1.79 2.12; Si 1.97 -0.43 2.03; Si 1.42 2.40 1.02; Si -1.41 2.65 0.18; O -0.11 2.91 1.12; O 0.75 -1.06 2.86; Si 1.13 -1.78 -2.36; O 2.70 -1.59 1.19; H 0.54 -3.41 -0.63; H -2.67 -0.52 -2.35"}}}, "+2": {"mean_from_its_crystal_eV": {"r²SCAN": 1.72, "r²SCAN+rVV10": 1.51, "PBEsol": 1.58}, "mean_from_the_free_atom_eV": {"r²SCAN": -2.07, "r²SCAN+rVV10": -2.37, "PBEsol": -2.4, "HSE06": -2.44, "DD-PBE0": -3.06}, "r²SCAN_lowest_sites": {"cell 1": {"from_its_crystal_eV": 1.57, "the_same_in_VASP_6.6.1_eV": 1.62, "charge_correction_in_that_eV": 2.01, "film's_bonds_changed": "none", "neighbours_Å": "O 1.67, O 1.69, O 1.71, O 1.71", "guest's_Bader_charge_e": 1.78, "cell's_moment_μB": 0, "atoms_within_3.6_Å_of_the_guest_xyz": "O -1.34 0.34 0.94; O 0.49 -1.33 -0.92; O 0.87 -0.10 1.46; O -0.05 0.87 -1.47; Si -0.50 0.17 2.41; Si 0.41 -0.49 -2.39; Si 2.14 -1.21 1.79; H 1.28 2.66 0.98; Si 1.30 -2.81 -0.51; Si -2.98 0.83 0.79; O 1.58 -2.57 1.07; Si -0.31 2.37 -2.22; H -3.17 -0.84 -0.95; H -3.00 0.78 -1.67; O 3.37 -0.59 0.99; C -3.46 0.21 -0.87; O 1.83 -0.23 -3.07; O -0.47 1.55 3.19"}, "cell 2": {"from_its_crystal_eV": 1.74, "charge_correction_in_that_eV": 2.09, "film's_bonds_changed": "none", "neighbours_Å": "O 1.67, O 1.69, O 1.71, O 1.73", "guest's_Bader_charge_e": 1.78, "cell's_moment_μB": 0, "atoms_within_3.6_Å_of_the_guest_xyz": "O -1.44 0.72 0.43; O -0.18 -0.29 -1.65; O 0.38 -1.50 0.74; O 1.40 0.92 -0.45; Si 1.22 0.50 -2.07; Si -1.32 -1.46 -2.10; Si 0.57 -2.87 -0.32; O 0.02 2.00 2.19; Si -1.54 1.78 1.80; Si 0.79 -1.51 2.43; Si -2.93 0.41 -0.41; O -2.62 -0.90 -1.30; O -0.70 -2.74 -1.33; O -0.47 -0.81 3.09; Si 2.77 1.85 0.08; O 2.12 -0.62 2.52; O 1.97 -2.60 -1.06; O 2.29 -0.52 -2.63"}, "cell 3": {"from_its_crystal_eV": 1.89, "charge_correction_in_that_eV": 2.02, "film's_bonds_changed": "none", "neighbours_Å": "O 1.58, O 1.58, O 1.60", "guest's_Bader_charge_e": 1.77, "cell's_moment_μB": 0, "atoms_within_3.6_Å_of_the_guest_xyz": "O 1.11 1.09 0.26; O -0.18 -0.47 -1.50; O -0.95 -0.61 1.12; Si -1.83 -0.56 -2.03; Si 1.84 1.17 1.84; Si 1.88 1.81 -1.16; Si 1.25 -0.75 -2.49; Si -2.11 -1.87 0.66; O 0.61 0.65 2.75; Si -0.66 -0.33 2.83; H -2.09 1.70 -1.17; O -2.53 -1.35 -0.80; O 2.20 0.47 -2.00; O 0.69 2.66 -1.82; C -2.38 1.18 -2.08; O 1.78 -2.15 -1.94; H 2.95 -0.96 1.49; O -1.25 -3.21 0.59; H -0.99 3.31 0.67"}, "cell 4": {"from_its_crystal_eV": 1.68, "charge_correction_in_that_eV": 1.93, "film's_bonds_changed": "none", "neighbours_Å": "O 1.64, O 1.67, O 1.69, O 1.80", "guest's_Bader_charge_e": 1.78, "cell's_moment_μB": 0, "atoms_within_3.6_Å_of_the_guest_xyz": "O 1.38 0.23 -0.85; O -1.38 -0.47 -0.81; O -0.39 1.16 1.16; O 0.36 -1.09 1.39; Si -0.22 0.06 2.44; O 0.42 -1.97 -1.81; Si 1.71 -1.02 -1.98; Si -1.18 -1.77 -1.96; Si -2.98 0.06 -0.42; Si 2.33 1.70 -0.96; H 2.62 -0.48 1.56; Si -0.65 2.85 1.46; Si 1.03 -2.61 1.79; O -2.93 1.67 -0.32; O 2.65 2.16 0.56; O -1.59 -0.45 3.04; O 1.35 2.77 -1.64; O -3.29 -0.59 1.03; O 1.98 -2.95 0.57"}}}}, "doubts": ["Some of these results are doubtful; see the notes after them."], "notes_on_the_results": {"doubts": ["No lower charge than the stablest was tried."]}, "run_times": ["relaxations with a learned potential, and not DFT, 24 runs (145 atoms): 7 to 36 s each on one shared H100.", "relaxations at each charge, in r²SCAN at the searches' cutoff, in our DFT code, 4 runs (145 atoms): 1,528 to 2,875 s each on 8 vCPUs (AMD EPYC 9755, Intel Xeon).", "single points in r²SCAN, then r²SCAN+rVV10, then PBEsol, with the search for lower states, in our DFT code, 16 runs (144 to 145 atoms): 49 to 366 s each on 8 vCPUs (AMD EPYC, AMD EPYC 9755, Intel Xeon).", "single points in HSE06, then DD-PBE0, with the search for lower states, in our DFT code, 4 runs (144 atoms): 18 to 22 s each on one H200.", "relaxations at each charge, in r²SCAN at the searches' cutoff, in our DFT code, 2 runs (145 atoms): 74 to 100 s each on 4 vCPUs (AMD EPYC 9755).", "single points in HSE06, then DD-PBE0, with the search for lower states, in our DFT code, 12 runs (145 atoms): 15 to 28 s each on one H100.", "relaxations of the film with the guest taken out, in r²SCAN at the searches' cutoff, in our DFT code, 4 runs (144 atoms): 334 to 625 s each on 4 vCPUs (AMD EPYC, AMD EPYC 9755).", "single points in r²SCAN, with the search for lower states, in our DFT code, 2 runs (144 atoms): 48 to 66 s each on 8 vCPUs (AMD EPYC 9755).", "the free atom in r²SCAN, in our DFT code (1 atoms): 161 s on 8 vCPUs (AMD EPYC).", "the free atom in r²SCAN+rVV10, in our DFT code (1 atoms): 165 s on 8 vCPUs (AMD EPYC).", "the free atom in PBEsol, in our DFT code (1 atoms): 28 s on 8 vCPUs (AMD EPYC).", "the free atom in HSE06, in our DFT code (1 atoms): 61 s on 8 vCPUs (AMD EPYC).", "the free atom in DD-PBE0, in our DFT code (1 atoms): 77 s on 8 vCPUs (Intel Xeon).", "the guest's own crystal, relaxed in r²SCAN, in our DFT code (2 atoms): 19 s on 8 vCPUs (AMD EPYC).", "the guest's own crystal, relaxed in r²SCAN+rVV10, in our DFT code (2 atoms): 23 s on 8 vCPUs (AMD EPYC).", "the guest's own crystal, relaxed in PBEsol, in our DFT code (2 atoms): 16 s on 8 vCPUs (AMD EPYC)."]}